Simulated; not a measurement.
{"material": "Si₀.₇₅Ge₀.₂₅/Si₀.₄₃₇₅Ge₀.₅₆₂₅ on Si₀.₇₅Ge₀.₂₅(001)", "family": "junctions of silicon, germanium and tin", "design": {"substrate": "Si0.75Ge0.25", "face": "001", "first": "Si0.75Ge0.25", "second": "Si0.4375Ge0.5625"}, "junction": "Si₀.₇₅Ge₀.₂₅/Si₀.₄₃₇₅Ge₀.₅₆₂₅ on Si₀.₇₅Ge₀.₂₅(001)", "substrate": "Si0.75Ge0.25", "face": "001", "method": "VASP. Each layer is strained to the substrate's lattice and relaxed in r²SCAN+rVV10. Its band edges are HSE06's, plus the shift that spin–orbit coupling gives the valence edge in r²SCAN. A superlattice of the two, relaxed in r²SCAN, lines them up. An alloy's conduction edge is the centre of its lowest unfolded valley. Its valence edge comes from the centre of its cell's three top levels, split again by the standard three-band formula, with its parents' calculated splitting under this strain and the cell's own strength of spin–orbit coupling.", "check_against_measurements": {"summary": "Against 19 measured junctions on (001), the barrier for holes missed by 0.10 eV on average, which passed narrowly. Most were measured by only one laboratory each, 17 have pure silicon as one side, and only three differ in tin, by up to 10%. The four barriers for electrons all join silicon to alloys with at most 35% germanium, so those in germanium-rich or tin alloys are unchecked, as are junctions of germanium with its tin alloys, the (110) face and the gaps.", "properties": {"barrier for holes": {"bar": "met", "least_change_taken_as_resolved": "0.2 eV"}, "barrier for electrons": {"bar": "missed, with only four measured junctions against the six needed, though those were 0.05 eV off on average", "least_change_taken_as_resolved": "0.2 eV"}}}, "limits": "The atoms are at rest and the interfaces abrupt. Each layer is taken as coherent and uniform, whether or not it could be grown so. This method's gaps are mostly too small, by up to about 0.3 eV in cubic III–V compounds, 0.5 in cubic II–VI ones and 0.9 in ZnO, so it can close a narrow gap that is really open. Against the centre of the top levels in cells of 256 atoms, in r²SCAN without spin–orbit coupling, an alloy's valence edge was mostly within 0.04 eV, but up to 0.12 too low in alloys of very unlike anions, whose highest, partly localised level lay up to 0.18 above it. The small cell also mixes the valleys, so the conduction edge can lie 0.3 eV above the cell's lowest level, and is then uncertain by about 0.1.", "definition": "A barrier is the step in energy that a carrier meets in passing from the first layer into the second, as the mean of the superlattice's two interfaces. For electrons it is the second layer's conduction edge less the first's, and for holes the first layer's valence edge less the second's.", "barriers_eV": {"HSE06": {"electrons": 0.153, "holes": -0.295}, "HSE06 with spin–orbit coupling": {"electrons": 0.153, "holes": -0.32}}, "alignment_as_calculated": "of type II, with electrons in the first layer and holes in the second, whose edges lie 0.70 eV apart, though its smaller barrier is near enough to zero for the method's error to change the type", "first_layer": {"material": "Si0.75Ge0.25", "cell": "one special quasirandom structure of 32 atoms", "unstrained_a_by_Vegards_law_A": 5.486, "mean_strain_in_plane_percent": 0.0, "strain_along_growth_axis_percent": -0.18, "mean_tensile_stress_in_plane_GPa": 0.2, "mean_bond_lengths_A": {"Ge–Ge": 2.429, "Si–Ge": 2.39, "Si–Si": 2.358}, "band_gap_eV": {"HSE06": 1.059, "HSE06 with spin–orbit coupling": 1.02}, "HSE06_valleys_above_conduction_edge_eV": {"Δ": [0.03, 0.04, 0.0], "X": [0.12, 0.16, 0.09], "L": [0.78, 0.79, 0.78, 0.79], "Γ": [2.09]}, "splitting_of_top_two_valence_bands_from_its_parents_under_this_strain_eV": 0.0, "small_cells_own_highest_level_above_the_valence_edge_eV": 0.005, "structure_before_relaxing": {"cell_A": [[7.758, 0.0, 0.0], [0.0, 7.758, 0.0], [0.0, 0.0, 10.972]], "symbols": ["Si", "Si", "Si", "Ge", "Ge", "Si", "Si", "Si", "Si", "Si", "Si", "Si", "Ge", "Si", "Ge", "Si", "Si", "Si", "Si", "Si", "Ge", "Si", "Si", "Si", "Si", "Ge", "Ge", "Si", "Si", "Ge", "Si", "Si"], "positions_A": [[0.0, 0.0, 0.686], [1.94, 0.0, 2.057], [1.94, 1.94, 3.429], [0.0, 1.94, 4.8], [0.0, 0.0, 6.172], [1.94, 0.0, 7.543], [1.94, 1.94, 8.915], [0.0, 1.94, 10.286], [0.0, 3.879, 0.686], [1.94, 3.879, 2.057], [1.94, 5.819, 3.429], [0.0, 5.819, 4.8], [0.0, 3.879, 6.172], [1.94, 3.879, 7.543], [1.94, 5.819, 8.915], [0.0, 5.819, 10.286], [3.879, 0.0, 0.686], [5.819, 0.0, 2.057], [5.819, 1.94, 3.429], [3.879, 1.94, 4.8], [3.879, 0.0, 6.172], [5.819, 0.0, 7.543], [5.819, 1.94, 8.915], [3.879, 1.94, 10.286], [3.879, 3.879, 0.686], [5.819, 3.879, 2.057], [5.819, 5.819, 3.429], [3.879, 5.819, 4.8], [3.879, 3.879, 6.172], [5.819, 3.879, 7.543], [5.819, 5.819, 8.915], [3.879, 5.819, 10.286]]}, "structure_after_relaxing": {"cell_A": [[7.758, 0.0, 0.0], [0.0, 7.758, 0.0], [0.0, 0.0, 10.953]], "symbols": ["Si", "Si", "Si", "Ge", "Ge", "Si", "Si", "Si", "Si", "Si", "Si", "Si", "Ge", "Si", "Ge", "Si", "Si", "Si", "Si", "Si", "Ge", "Si", "Si", "Si", "Si", "Ge", "Ge", "Si", "Si", "Ge", "Si", "Si"], "positions_A": [[0.004, 0.008, 0.691], [1.947, -0.003, 2.044], [1.967, 1.939, 3.381], [0.002, 1.931, 4.744], [0.004, -0.018, 6.189], [1.944, 0.024, 7.559], [1.944, 1.939, 8.907], [0.011, 1.937, 10.267], [0.024, 3.873, 0.664], [1.943, 3.882, 2.037], [1.944, 5.82, 3.403], [0.031, 5.826, 4.774], [0.025, 3.896, 6.16], [1.967, 3.855, 7.538], [1.947, 5.819, 8.914], [-0.016, 5.822, 10.293], [3.875, 0.003, 0.685], [5.811, 0.023, 2.03], [5.79, 1.919, 3.407], [3.874, 1.955, 4.767], [3.875, 0.006, 6.167], [5.814, -0.003, 7.576], [5.816, 1.92, 8.933], [3.87, 1.933, 10.272], [3.856, 3.877, 0.659], [5.816, 3.854, 2.023], [5.815, 5.84, 3.431], [3.848, 5.802, 4.793], [3.855, 3.872, 6.14], [5.789, 3.883, 7.554], [5.812, 5.839, 8.94], [3.896, 5.826, 10.298]]}}, "second_layer": {"material": "Si0.4375Ge0.5625", "cell": "one special quasirandom structure of 32 atoms", "unstrained_a_by_Vegards_law_A": 5.555, "mean_strain_in_plane_percent": -1.24, "strain_along_growth_axis_percent": 0.64, "mean_tensile_stress_in_plane_GPa": -1.8, "mean_bond_lengths_A": {"Ge–Ge": 2.427, "Si–Ge": 2.385, "Si–Si": 2.347}, "band_gap_eV": {"HSE06": 0.918, "HSE06 with spin–orbit coupling": 0.854}, "HSE06_valleys_above_conduction_edge_eV": {"Δ": [0.0, 0.0, 0.15], "X": [0.13, 0.14, 0.28], "L": [0.47, 0.48, 0.48, 0.46], "Γ": [1.5]}, "splitting_of_top_two_valence_bands_from_its_parents_under_this_strain_eV": 0.079, "small_cells_own_highest_level_above_the_valence_edge_eV": 0.001, "structure_before_relaxing": {"cell_A": [[7.758, 0.0, 0.0], [0.0, 7.758, 0.0], [0.0, 0.0, 11.241]], "symbols": ["Si", "Ge", "Ge", "Si", "Si", "Si", "Ge", "Si", "Ge", "Ge", "Si", "Si", "Ge", "Ge", "Si", "Ge", "Ge", "Si", "Ge", "Si", "Ge", "Si", "Ge", "Ge", "Ge", "Ge", "Si", "Ge", "Ge", "Si", "Si", "Ge"], "positions_A": [[0.0, 0.0, 0.703], [1.94, 0.0, 2.108], [1.94, 1.94, 3.513], [0.0, 1.94, 4.918], [0.0, 0.0, 6.323], [1.94, 0.0, 7.728], [1.94, 1.94, 9.134], [0.0, 1.94, 10.539], [0.0, 3.879, 0.703], [1.94, 3.879, 2.108], [1.94, 5.819, 3.513], [0.0, 5.819, 4.918], [0.0, 3.879, 6.323], [1.94, 3.879, 7.728], [1.94, 5.819, 9.134], [0.0, 5.819, 10.539], [3.879, 0.0, 0.703], [5.819, 0.0, 2.108], [5.819, 1.94, 3.513], [3.879, 1.94, 4.918], [3.879, 0.0, 6.323], [5.819, 0.0, 7.728], [5.819, 1.94, 9.134], [3.879, 1.94, 10.539], [3.879, 3.879, 0.703], [5.819, 3.879, 2.108], [5.819, 5.819, 3.513], [3.879, 5.819, 4.918], [3.879, 3.879, 6.323], [5.819, 3.879, 7.728], [5.819, 5.819, 9.134], [3.879, 5.819, 10.539]]}, "structure_after_relaxing": {"cell_A": [[7.758, 0.0, 0.0], [0.0, 7.758, 0.0], [0.0, 0.0, 11.181]], "symbols": ["Si", "Ge", "Ge", "Si", "Si", "Si", "Ge", "Si", "Ge", "Ge", "Si", "Si", "Ge", "Ge", "Si", "Ge", "Ge", "Si", "Ge", "Si", "Ge", "Si", "Ge", "Ge", "Ge", "Ge", "Si", "Ge", "Ge", "Si", "Si", "Ge"], "positions_A": [[-0.029, 0.014, 0.699], [1.906, -0.02, 2.101], [1.933, 1.932, 3.551], [-0.008, 1.908, 4.935], [-0.001, -0.014, 6.289], [1.907, -0.023, 7.669], [1.901, 1.899, 9.086], [-0.01, 1.908, 10.504], [-0.0, 3.865, 0.671], [1.927, 3.902, 2.13], [1.904, 5.829, 3.519], [-0.006, 5.852, 4.882], [-0.03, 3.893, 6.26], [1.927, 3.899, 7.697], [1.93, 5.854, 9.057], [-0.008, 5.854, 10.449], [3.909, -0.016, 0.726], [5.852, -0.022, 2.102], [5.826, 1.9, 3.522], [3.888, 1.926, 4.911], [3.879, 0.013, 6.318], [5.85, -0.021, 7.669], [5.857, 1.933, 9.057], [3.887, 1.928, 10.477], [3.879, 3.897, 0.699], [5.831, 3.901, 2.13], [5.856, 5.855, 3.494], [3.886, 5.831, 4.853], [3.91, 3.864, 6.289], [5.832, 3.901, 7.694], [5.828, 5.827, 9.031], [3.886, 5.832, 10.418]]}}, "superlattice_before_relaxing": {"cell_A": [[7.758, 0.0, 0.0], [0.0, 7.758, 0.0], [0.0, 0.0, 33.2]], "symbols": ["Si", "Si", "Si", "Ge", "Ge", "Si", "Si", "Si", "Si", "Si", "Si", "Si", "Ge", "Si", "Ge", "Si", "Si", "Si", "Si", "Si", "Ge", "Si", "Si", "Si", "Si", "Ge", "Ge", "Si", "Si", "Ge", "Si", "Si", "Si", "Si", "Si", "Ge", "Si", "Si", "Si", "Si", "Si", "Si", "Si", "Si", "Si", "Ge", "Ge", "Si", "Si", "Ge", "Ge", "Si", "Si", "Si", "Ge", "Si", "Ge", "Ge", "Si", "Si", "Ge", "Ge", "Si", "Ge", "Ge", "Si", "Ge", "Si", "Ge", "Si", "Ge", "Ge", "Ge", "Ge", "Si", "Ge", "Ge", "Si", "Si", "Ge", "Si", "Ge", "Ge", "Si", "Ge", "Ge", "Si", "Si", "Ge", "Si", "Ge", "Si", "Ge", "Ge", "Si", "Ge"], "positions_A": [[0.004, 0.008, 0.691], [1.947, 7.756, 2.044], [1.967, 1.939, 3.381], [0.002, 1.931, 4.744], [0.004, 7.74, 6.189], [1.944, 0.024, 7.559], [1.944, 1.939, 8.907], [0.011, 1.937, 10.267], [0.024, 3.873, 0.664], [1.943, 3.882, 2.037], [1.944, 5.82, 3.403], [0.031, 5.826, 4.774], [0.025, 3.896, 6.16], [1.967, 3.855, 7.538], [1.947, 5.819, 8.914], [7.742, 5.822, 10.293], [3.875, 0.003, 0.685], [5.811, 0.023, 2.03], [5.79, 1.919, 3.407], [3.874, 1.955, 4.767], [3.875, 0.006, 6.167], [5.814, 7.755, 7.576], [5.816, 1.92, 8.933], [3.87, 1.933, 10.272], [3.856, 3.877, 0.659], [5.816, 3.854, 2.023], [5.815, 5.84, 3.431], [3.848, 5.802, 4.793], [3.855, 3.872, 6.14], [5.789, 3.883, 7.554], [5.812, 5.839, 8.94], [3.896, 5.826, 10.298], [0.004, 0.008, 11.643], [1.947, 7.756, 12.996], [1.967, 1.939, 14.334], [0.002, 1.931, 15.697], [0.024, 3.873, 11.617], [1.943, 3.882, 12.99], [1.944, 5.82, 14.356], [0.031, 5.826, 15.727], [3.875, 0.003, 11.638], [5.811, 0.023, 12.983], [5.79, 1.919, 14.359], [3.874, 1.955, 15.719], [3.856, 3.877, 11.612], [5.816, 3.854, 12.975], [5.815, 5.84, 14.383], [3.848, 5.802, 15.746], [7.73, 0.014, 17.128], [1.906, 7.738, 18.53], [1.933, 1.932, 19.98], [7.751, 1.908, 21.364], [7.757, 7.745, 22.718], [1.907, 7.736, 24.098], [1.901, 1.899, 25.515], [7.749, 1.908, 26.932], [7.758, 3.865, 17.1], [1.927, 3.902, 18.559], [1.904, 5.829, 19.948], [7.752, 5.852, 21.311], [7.729, 3.893, 22.689], [1.927, 3.899, 24.126], [1.93, 5.854, 25.486], [7.751, 5.854, 26.878], [3.909, 7.742, 17.155], [5.852, 7.736, 18.53], [5.826, 1.9, 19.951], [3.888, 1.926, 21.34], [3.879, 0.013, 22.747], [5.85, 7.737, 24.098], [5.857, 1.933, 25.486], [3.887, 1.928, 26.906], [3.879, 3.897, 17.128], [5.831, 3.901, 18.558], [5.856, 5.855, 19.923], [3.886, 5.831, 21.282], [3.91, 3.864, 22.718], [5.832, 3.901, 24.123], [5.828, 5.827, 25.46], [3.886, 5.832, 26.847], [7.73, 0.014, 28.308], [1.906, 7.738, 29.711], [1.933, 1.932, 31.16], [7.751, 1.908, 32.544], [7.758, 3.865, 28.281], [1.927, 3.902, 29.74], [1.904, 5.829, 31.129], [7.752, 5.852, 32.492], [3.909, 7.742, 28.336], [5.852, 7.736, 29.711], [5.826, 1.9, 31.131], [3.888, 1.926, 32.521], [3.879, 3.897, 28.308], [5.831, 3.901, 29.739], [5.856, 5.855, 31.103], [3.886, 5.831, 32.463]]}, "superlattice_after_relaxing": {"cell_A": [[7.758, 0.0, 0.0], [0.0, 7.758, 0.0], [0.0, 0.0, 33.2]], "symbols": ["Si", "Si", "Si", "Ge", "Ge", "Si", "Si", "Si", "Si", "Si", "Si", "Si", "Ge", "Si", "Ge", "Si", "Si", "Si", "Si", "Si", "Ge", "Si", "Si", "Si", "Si", "Ge", "Ge", "Si", "Si", "Ge", "Si", "Si", "Si", "Si", "Si", "Ge", "Si", "Si", "Si", "Si", "Si", "Si", "Si", "Si", "Si", "Ge", "Ge", "Si", "Si", "Ge", "Ge", "Si", "Si", "Si", "Ge", "Si", "Ge", "Ge", "Si", "Si", "Ge", "Ge", "Si", "Ge", "Ge", "Si", "Ge", "Si", "Ge", "Si", "Ge", "Ge", "Ge", "Ge", "Si", "Ge", "Ge", "Si", "Si", "Ge", "Si", "Ge", "Ge", "Si", "Ge", "Ge", "Si", "Si", "Ge", "Si", "Ge", "Si", "Ge", "Ge", "Si", "Ge"], "positions_A": [[0.003, -0.001, 0.697], [1.948, 7.753, 2.044], [1.967, 1.941, 3.374], [0.002, 1.933, 4.739], [0.004, 7.741, 6.19], [1.945, 0.025, 7.561], [1.945, 1.94, 8.909], [0.012, 1.938, 10.266], [0.024, 3.883, 0.658], [1.943, 3.886, 2.028], [1.946, 5.818, 3.402], [0.033, 5.826, 4.773], [0.026, 3.897, 6.16], [1.969, 3.854, 7.538], [1.948, 5.818, 8.914], [7.743, 5.821, 10.295], [3.876, 0.013, 0.691], [5.81, 0.016, 2.031], [5.789, 1.921, 3.396], [3.875, 1.956, 4.761], [3.875, 0.008, 6.167], [5.813, 7.756, 7.579], [5.815, 1.92, 8.937], [3.868, 1.935, 10.274], [3.856, 3.87, 0.653], [5.815, 3.863, 2.014], [5.813, 5.839, 3.435], [3.846, 5.802, 4.795], [3.854, 3.871, 6.139], [5.788, 3.883, 7.556], [5.811, 5.839, 8.944], [3.895, 5.825, 10.303], [0.005, 0.009, 11.637], [1.944, 7.756, 12.993], [1.965, 1.931, 14.341], [0.002, 1.904, 15.717], [0.026, 3.871, 11.618], [1.94, 3.881, 13.0], [1.935, 5.827, 14.358], [0.026, 5.85, 15.737], [3.874, 0.006, 11.637], [5.814, 0.026, 12.973], [5.792, 1.911, 14.361], [3.876, 1.932, 15.717], [3.854, 3.875, 11.619], [5.819, 3.851, 12.978], [5.822, 5.848, 14.372], [3.853, 5.825, 15.721], [7.747, -0.022, 17.131], [1.913, 7.741, 18.535], [1.934, 1.931, 19.984], [7.748, 1.907, 21.359], [7.756, 7.743, 22.713], [1.906, 7.734, 24.095], [1.899, 1.897, 25.516], [7.747, 1.906, 26.936], [7.763, 3.899, 17.104], [1.933, 3.897, 18.562], [1.91, 5.829, 19.946], [7.75, 5.852, 21.301], [7.726, 3.894, 22.684], [1.926, 3.899, 24.124], [1.929, 5.855, 25.486], [7.749, 5.855, 26.878], [3.894, 7.752, 17.122], [5.845, 7.734, 18.505], [5.827, 1.895, 19.939], [3.891, 1.926, 21.338], [3.881, 0.013, 22.746], [5.852, 7.736, 24.097], [5.858, 1.932, 25.485], [3.888, 1.927, 26.908], [3.874, 3.883, 17.104], [5.826, 3.901, 18.549], [5.85, 5.858, 19.911], [3.888, 5.83, 21.282], [3.913, 3.863, 22.718], [5.834, 3.901, 24.123], [5.829, 5.827, 25.458], [3.888, 5.834, 26.847], [7.725, 0.013, 28.314], [1.903, 7.736, 29.709], [1.935, 1.93, 31.153], [7.764, 1.93, 32.548], [7.757, 3.866, 28.283], [1.927, 3.906, 29.743], [1.901, 5.834, 31.134], [7.759, 5.832, 32.516], [3.913, 7.741, 28.343], [5.854, 7.736, 29.731], [5.825, 1.909, 31.149], [3.875, 1.927, 32.535], [3.879, 3.898, 28.31], [5.83, 3.903, 29.746], [5.858, 5.848, 31.124], [3.879, 5.834, 32.479]]}, "run_times": ["r²SCAN+rVV10 relaxation of a strained layer in VASP, 2 runs (32 atoms): 1,012 to 1,095 s each on 16 vCPUs (AMD EPYC, Intel Xeon).", "r²SCAN and HSE06 levels of a strained layer in VASP, 2 runs (32 atoms): 1,542 to 1,618 s each on 16 vCPUs (AMD EPYC).", "r²SCAN levels of a strained layer, without and with spin–orbit coupling, in VASP, 2 runs (32 atoms): 342 to 751 s each on 16 vCPUs (AMD EPYC, Intel Xeon).", "r²SCAN relaxation of the superlattice in VASP (96 atoms): 304 s on 60 vCPUs (Intel Xeon)."]}